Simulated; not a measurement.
{"formula": "Ba2MnScSe5", "space_group": "Cmc2_1", "property": "orbital make-up of the electronic states", "method": {"name": "r²SCAN+rVV10, with Löwdin's projections of the states", "program": "our DFT code", "known_error": "In our tests on 61 crystals, our DFT code and VASP agreed within 0.05 eV on a centre and 1 point on a share nine times in ten, but another choice of orbitals often changes a share by 10 to 60% of itself, and typically moves a centre by 0.1 eV, or by 0.3 for an early metal's d and 0.7 for a metal's p."}, "notes": ["Our DFT code projects the states on free atoms' orbitals, made orthogonal by Löwdin's method, and our own script averages over energy, so counts and shares are approximate.", "A shell's centre is the mean energy of the middle 80% of its filled states, over all its element's atoms, and its marks are the means around their 10% and 90% points. Its count includes its share of the bonds, so a formally empty shell has one too.", "Energies are from the Fermi level, and states are counted down to −12 eV, or −17 for Ba 5p, Sc 3d and Se 4p. A shell may have gaps between its marks, so its centre is a mean and needn't be a level. Weight in a distant band can pull a mark far out, and the centre too.", "Densities of states are of both spins, and are converged to about 5%, except beside narrow peaks and in dips. Those at the Fermi level are averaged over about 0.1 eV, so beside a steep edge they take in its tail.", "The rest of the states lies in shells that aren't named, such as most elements' outer s, or in no orbital, as between the atoms. Most metals' empty p shells aren't projected on, so their neighbours' counts and shares take in part of that weight.", "The empty d shell of Ba is projected on for the shares, and not for the counts.", "The d shells of Ba and Sc are wide enough to take in part of the neighbours' states, so their weight in the filled states and at the Fermi level can be too high.", "These states are calculated without spin–orbit coupling, which would split Ba 5p and Se 4p.", "The remaining notes are on the crystal's structure and ground state.", "Without a U, r²SCAN+rVV10 can turn an insulating sulfide or selenide with moments into a metal, as r²SCAN did GaV₄S₈ in our tests, though most such metals had no gap in HSE06 either.", "r²SCAN+rVV10 can give a metal moments that are too large, or that the real one lacks, and can choose the wrong order."], "structure": {"cell": {"a": 4.166, "b": 18.368, "c": 13.061}, "sites": [["Ba", "4a", 0, 0.129, 0], ["Ba", "4a", 0, 0.1235, 0.3662], ["Mn", "4a", 0, 0.4414, 0.1122], ["Sc", "4a", 0, 0.2027, 0.7006], ["Se", "4a", 0, 0.0451, 0.7104], ["Se", "4a", 0, 0.2999, 0.3339], ["Se", "4a", 0, 0.312, 0.0559], ["Se", "4a", 0, 0.3434, 0.6841], ["Se", "4a", 0, 0.4994, 0.9487]], "relaxed_in": "r²SCAN+rVV10", "starting_structure": "a calculated one from the Alexandria database"}, "values": {"filled_shells": {"Ba 5p": {"electrons_per_atom": 6.0, "centre_eV": -12.33, "lower_mark_eV": -13.1, "upper_mark_eV": -11.2}, "Mn 3d": {"electrons_per_atom": 5.3, "centre_eV": -2.94, "lower_mark_eV": -4.0, "upper_mark_eV": -1.0}, "Sc 3d": {"electrons_per_atom": 1.6, "centre_eV": null, "lower_mark_eV": null, "upper_mark_eV": -1.1}, "Se 4p": {"electrons_per_atom": 5.0, "centre_eV": -1.99, "lower_mark_eV": -3.7, "upper_mark_eV": -0.7}}, "states_at_the_fermi_level_per_eV_per_atom": 0.27, "mean_states_per_eV_per_atom_in_ranges_from_the_fermi_level": {"−1.5 to 0 eV": 0.82, "−0.3 to 0 eV": 0.34, "0 to 0.3 eV": 0.22, "0 to 1.5 eV": 0.074}, "shares_at_the_fermi_level_percent": {"Se 4p": 73, "Mn 3d": 19, "Ba 5d": 3, "Sc 3d": 2, "the rest": 4}, "states_at_the_fermi_level_per_eV_per_atom_of_its_element": {"Ba 5d": 0.037, "Mn 3d": 0.46, "Sc 3d": 0.044, "Se 4p": 0.36}}, "ground_state": {"method": "r²SCAN+rVV10", "program": "our DFT code", "energy_above_hull_meV_per_atom": 48, "magnetic_order": "ferromagnetic"}, "notes_on_the_results": {"notes": ["Part of Sc 3d lies far down, among the s bands, which pull its lower mark down to −8.0 eV, and can pull its centre too, which comes out at −2.18 eV, so neither is given as a value.", "Within 1.5 eV of the Fermi level the density of states, per eV and atom and averaged over about 0.1 eV, is highest (1.49) at −1.45 eV. Unaveraged, it is under 0.002, as in a gap or a very light band, from about +0.73 to +1.58 eV."]}, "run_times": {"this_property": ["Our DFT code, r²SCAN+rVV10 single point with density of states, 2 runs (18 atoms, 243 k-points, 1,280-point k-mesh for the density of states, spin-polarised): 17 to 18 min each on 16 vCPUs (AMD EPYC).", "Of these, the runs added for the analysis of the shells (methods run: r²SCAN+rVV10) used 4.8 vCPU-hours.", "Of these, the runs added for the analysis of the Fermi level (methods run: r²SCAN+rVV10) used 4.6 vCPU-hours.", "A calculation may also rest on runs that weren't added for it."]}}